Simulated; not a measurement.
{"formula": "RbBi(SeO4)2", "space_group": "P-3", "property": "orbital make-up of the electronic states", "method": {"name": "r²SCAN, with Löwdin's projections of the states", "program": "our DFT code", "known_error": "In our tests on 61 crystals, our DFT code and VASP agreed within 0.05 eV on a centre and 1 point on a share nine times in ten, but another choice of orbitals often changes a share by 10 to 60% of itself, and typically moves a centre by 0.1 eV, or by 0.3 for an early metal's d and 0.7 for a metal's p."}, "notes": ["Our DFT code projects the states on free atoms' orbitals, made orthogonal by Löwdin's method, and our own script averages over energy, so counts and shares are approximate.", "A shell's centre is the mean energy of the middle 80% of its filled states, over all its element's atoms, and its marks are the means around their 10% and 90% points. Its count includes its share of the bonds, so a formally empty shell has one too.", "What a shell has below the lowest energy that is counted, as in the 2s bands of N, O and F, is left out, so its count can be short.", "Energies are from the valence-band top, and states are counted down to −12 eV, or −17 for Rb 4p and Bi 6s. A shell may have gaps between its marks, so its centre is a mean and needn't be a level. Weight in a distant band can pull a mark far out, and the centre too.", "The shares of the highest filled and the lowest empty state are means over any states that are degenerate with them. Those within 0.3 eV can differ, since a flatter band nearby can outweigh that state.", "These states are calculated without spin–orbit coupling, which would split Bi 6p, Rb 4p and Se 4p.", "The remaining notes are on the crystal's structure and ground state.", "With spin–orbit coupling a gap in r²SCAN is usually too narrow, so it needn't be nearer the real one than the gap without."], "caution": "Some of these results are doubtful; see the notes after them.", "values": {"filled_shells": {"Rb 4p": {"electrons_per_atom": 6.0, "centre_eV": -8.34, "lower_mark_eV": -8.4, "upper_mark_eV": -8.3}, "Bi 6s": {"electrons_per_atom": 1.9, "centre_eV": -7.7, "lower_mark_eV": -11.1, "upper_mark_eV": -0.3}, "Bi 6p": {"electrons_per_atom": 1.1, "centre_eV": -4.56, "lower_mark_eV": -8.5, "upper_mark_eV": -2.0}, "Se 4p": {"electrons_per_atom": 1.4, "centre_eV": -5.44, "lower_mark_eV": -6.6, "upper_mark_eV": -3.3}, "O 2p": {"electrons_per_atom": 4.9, "centre_eV": -2.42, "lower_mark_eV": -6.4, "upper_mark_eV": -0.7}}, "shares_within_0.3_eV_of_the_valence_band_top_percent": {"O 2p": 83, "Bi 6s": 13, "Se 4p": 1, "the rest": 3}, "shares_within_0.3_eV_of_the_conduction_band_bottom_percent": {"O 2p": 30, "Bi 6p": 27, "Se 4p": 1, "the rest": 42}, "shares_of_the_highest_filled_state_percent": {"O 2p": 84, "Bi 6s": 13, "the rest": 2}, "shares_of_the_lowest_empty_state_percent": {"O 2p": 28, "Bi 6p": 27, "the rest": 45}}, "structure": {"cell": {"a": 5.294, "c": 8.829}, "sites": [["Rb", "1a", 0, 0, 0], ["Bi", "1b", 0, 0, 0.5], ["Se", "2d", "1/3", "2/3", 0.2668], ["O", "2d", "1/3", "2/3", 0.0838], ["O", "6g", 0.0486, 0.3642, 0.3322]], "relaxed_in": "r²SCAN", "starting_structure": "a calculated one, made by putting other elements into a structure from the Materials Project or the Crystallography Open Database and relaxing it with the learned potential PET-OMat"}, "ground_state": {"method": "r²SCAN", "program": "our DFT code", "energy_above_hull_meV_per_atom": 25, "magnetic_order": "none"}, "notes_on_the_results": {"notes": ["The highest energy at which Rb 4p holds most of the states is −8.20 eV, with no empty range between that and the next filled states.", "The rest of the states lies in shells that aren't named, such as most elements' outer s, or in no orbital, as between the atoms. At the conduction-band bottom it is so large that the named shells are a poor description. Most metals' empty p shells aren't projected on, so their neighbours' counts and shares take in part of that weight.", "The remaining notes are on the crystal's structure and ground state.", "The crystal lies 25 meV per atom above another structure of this formula, one built by analogy with a form of RbLaSe₂O₈, in space group P2_1/c.", "Without spin–orbit coupling, a wide gap in r²SCAN of an oxide of Bi is typically within about 10% of the measured edge of absorption."]}, "run_times": {"this_property": ["Our DFT code, r²SCAN single point with density of states (12 atoms, 108 k-points, 1,008-point k-mesh for the density of states): 35 s on 16 vCPUs (Intel Xeon)."]}}